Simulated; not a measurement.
{"formula": "Na2Ca3PuO6", "space_group": "C2/m", "property": "refractive index and optical absorption", "method": {"name": "r²SCAN by independent particles, moved to HSE06's gap, without excitons, local fields, phonons or spin–orbit coupling", "program": "dft", "known_error": "We have no test on magnets, and in our tests on 54 other crystals with direct gaps over 1.2 eV, it missed the refractive index measured below the gap by 3% on average."}, "notes": ["Spin–orbit coupling, which is left out, splits a partly filled f shell, and may change the gap and this spectrum markedly.", "The onsets share the error of HSE06's gap. We have no test on such magnets, and in our tests on four magnetic dioxides of actinides HSE06 missed the measured gap by 0.3 eV on average.", "The remaining notes are on the crystal's structure and ground state.", "A partly filled 5f shell has several states in r²SCAN, and a calculation can end in one that is up to 0.1 eV per atom above the lowest, with another gap and another ranking of the magnetic orders.", "r²SCAN puts the filled 5f levels of plutonium too high and the empty ones too low, so the real gap may be much wider than r²SCAN's, as it was by 1.5 to 2 eV in our tests of three dioxides.", "r²SCAN can choose the wrong magnetic order, or give one to a crystal that really has none."], "caution": "Some of these results are doubtful; see the notes after them.", "values": {"refractive_index_at_long_wavelengths": 1.82, "electronic_permittivity": 3.3, "refractive_index_at_589_nm": 1.84, "refractive_index_at_589_nm_by_polarisation": {"along b": 1.81, "at 5° from a": 1.83, "nearly perpendicular to the ab plane": 1.89}, "birefringence_at_long_wavelengths": 0.071, "birefringence_at_589_nm": 0.08, "abbe_number": 41, "onset_of_direct_absorption_at_1_per_μm_eV": 3.57, "onset_above_band_gap_eV": 0.1, "onset_of_direct_absorption_at_10_per_μm_eV": 5.87, "direct_absorption_at_589_nm_per_μm": 0, "efficiency_of_an_ideal_solar_cell_0.5_μm_thick_by_direct_absorption_percent": 0.6}, "structure": {"cell": {"a": 5.87, "b": 10.125, "c": 5.851, "beta": 109.44}, "sites": [["Na", "4g", 0, 0.1658, 0], ["Ca", "2c", 0, 0, 0.5], ["Ca", "4h", 0, 0.327, 0.5], ["Pu", "2b", 0, 0.5, 0], ["O", "4i", 0.28, 0, 0.2483], ["O", "8j", 0.2394, 0.346, 0.2553]], "relaxed_in": "r²SCAN", "starting_structure": "a calculated one from the Alexandria database"}, "ground_state": {"method": "r²SCAN", "program": "dft", "energy_above_hull_meV_per_atom": 1, "magnetic_order": "antiferromagnetic", "kind_of_order_is_decided_in_this_method": false}, "notes_on_the_results": {"notes": ["Every transition is moved up by 2.25 eV, which makes the least direct gap 3.57 eV, as in HSE06. The band gap in HSE06 is 3.47 eV, and without phonons nothing is absorbed between the two.", "The transition across r²SCAN's least direct gap is forbidden or nearly so: its Kane energy 2|p|²/m is under 0.01 eV. No transition at that point up to 3.0 eV higher has a mean Kane energy of 1 eV.", "Some polarisation reaches 1 per μm at 3.57 eV, and each has done so by 4.15 eV. But they don't all reach it at once until 5.43 eV.", "Up to 11 eV, the mean ε₂, smoothed by 0.1 eV, has peaks of 3.3 at 7.7 eV and 3.2 at 9.1 eV.", "The shift exceeds the gap that it corrects, so the strength of the absorption near the edge is uncertain. Where that absorption is strong, the index is uncertain too, even at long wavelengths. In a magnet one shift for all transitions is crude, and those within an ion's own shell, which colour many such crystals, are missing. With Pu, spin–orbit coupling could lower the edge by anything from almost nothing to about 1.2 eV, and no value from this spectrum is corrected for that. If p, d or f levels of Pu form a band edge, spin–orbit coupling mixes them, which can brighten a weak or forbidden transition, though not one that parity forbids, and can shrink the spread between polarisations. r²SCAN misplaces the f levels of Pu, so the transitions from or to them are unreliable.", "The remaining notes are on the crystal's structure and ground state.", "The ground state's moments on plutonium are the spins alone, without the orbital moments that spin–orbit coupling brings. The real moments on plutonium, and their order, may be quite different, or they may vanish.", "The magnetic order is undecided, since the lowest states are too close to rank with confidence.", "The gap depends on the order: in r²SCAN and on the same k-points, another state, with a net moment of 4.0 μB per formula unit, has a gap that is 0.10 eV narrower."]}, "run_times": {"this_property": ["HSE06 single point with band energies, 2 runs (24 atoms, 18 k-points, bands at 6 k-points, spin-polarised): 7.9 to 9.3 min each on 16 vCPUs (Intel Xeon).", "PBEsol+U single point, 2 runs (24 atoms, 12 k-points, spin-polarised): 24 to 33 s each on 4 vCPUs (Intel Xeon).", "PBEsol+U search for the lowest filling of the orbitals (24 atoms, 12 k-points, spin-polarised, light settings): 1.9 min on 4 vCPUs (Intel Xeon).", "r²SCAN single point with independent-particle optics, 2 runs (24 atoms, 144 k-points, spin-polarised): 5.2 min (1 k-point for the optics, 85 empty bands) and 47 min (125 empty bands, k·p interpolation between the k-points) on 16 vCPUs (Intel Xeon).", "Together these used 19 vCPU-hours."]}}